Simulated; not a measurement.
{"formula": "Ti3VS8", "space_group": "R-3m", "property": "band gap", "method": {"name": "HSE06, without phonons or spin–orbit coupling", "program": "dft", "known_error": "In our tests HSE06 left no gap in two magnets that are measured to have one of about 1 eV or more."}, "notes": ["The calculation keeps the crystal's symmetry, so it could miss a gap that needs orbitals or charges to order, or atoms to pair.", "The remaining notes are on the crystal's structure and ground state.", "Without a U, r²SCAN+rVV10 can turn an insulating sulfide or selenide with moments into a metal, as r²SCAN did GaV₄S₈ in our tests, though most such metals had no gap in HSE06 either.", "r²SCAN+rVV10 can give a metal moments that are too large, or that the real one lacks, and can choose the wrong order."], "caution": "The crystal's structure or ground state is in some doubt; see the notes after the results.", "values": {"band_gap_eV": 0.0}, "structure": {"cell": {"a": 6.733, "c": 17.822}, "sites": [["Ti", "9d", 0.5, 0, 0.5], ["V", "3b", 0, 0, 0.5], ["S", "6c", 0, 0, 0.2468], ["S", "18h", 0.1645, 0.8355, 0.5793]], "relaxed_in": "r²SCAN+rVV10", "starting_structure": "a calculated one from the Alexandria database"}, "ground_state": {"method": "r²SCAN+rVV10", "program": "dft", "energy_above_hull_meV_per_atom": 36, "band_gap_eV": 0.0, "magnetic_order": "antiferromagnetic", "kind_of_order_is_decided_in_this_method": false}, "notes_on_the_results": {"notes": ["The remaining notes are on the crystal's structure and ground state.", "The crystal's relaxation began in space group C2/m with 12 atoms in the primitive cell, and ended within 0.03 Å of the higher symmetry of space group R-3m.", "The magnetic order is undecided, since the lowest states are too close to rank with confidence."]}, "run_times": {"this_property": ["HSE06 single point with band energies, 2 runs (24 atoms, 32 k-points, bands at 10 k-points, spin-polarised): 74 to 82 s each on 32 vCPUs (AMD EPYC).", "PBEsol+U single point, 6 runs (24 atoms, 9 k-points, spin-polarised): 8 to 14 s each on 4 vCPUs (AMD EPYC), summing to 65 s.", "PBEsol+U search for the lowest filling of the orbitals (24 atoms, 9 k-points, spin-polarised, light settings): 99 s on 4 vCPUs (AMD EPYC).", "Together these used 94 vCPU-minutes."]}}